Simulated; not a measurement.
{"material": "amorphous SiO₂/largely crystalline HfO₂ with an oxide layer of 50% Sc and 50% Zr", "family": "dipole layers between amorphous silica and largely crystalline hafnia", "design": {"dopant": "Sc", "codopant": "Zr", "share": 50}, "added_cations_1e14_per_cm2": {"Sc": 3.63, "Zr": 3.63}, "method": "Learned potentials made this structure. NEP89 quenched the two films, and PET-MAD relaxed them, and then, with every mass set to 25 u, melted the middle of the stack at 5000 K, held it at 3200 K for 4.5 ps, cooled it to 1400 K in 9 ps and then to 100 K, and relaxed it. r²SCAN at 500 eV (PAW, Γ point, dipole correction) then relaxed it for up to 12 steps, towards 0.12 eV/Å. Atoms tagged 0 stayed where the potentials put them, and those tagged 2 moved as one body. The undoped stacks' and crystalline oxides' values were calculated beforehand in the DFT code, with the same PAW files. A threshold shift is the vacuum step of a blank, which is the same stack with a layer of HfO₂, less this stack's.", "check_against_measurements": "This method missed its check: for six elements, differences between mean shifts were 0.32 V off, where 0.25 was allowed and predicting no change gives 0.44. That supports a large change's direction, and not its size. The other quantities are unchecked. Measured with Sc alone, in other stacks: −0.05 V for a whole film of its oxide, with fixed charge taken out (Adachi et al., ECS Transactions 11(4), 157, 2007). No measured shift was compared for Zr.", "limits": "There is no silicon channel, gate metal or fixed charge, and the layer was put at the interface by hand. The potentials have no explicit long-range electrostatics. PET-MAD's energies favour large dipoles more than r²SCAN's do, so it probably exaggerates differences between layers. The slab's free faces can set its gap. The melt's height is fixed by an assumed volume for each oxide, which the added thickness mostly repeats.", "note": "This is one small glass. Its step scatters from glass to glass by 0.6 to 1.2 V, depending on the layer, so only the mean of many is a prediction. A state's shares are as the DFT code divides it among the atoms, and another division would give other shares.", "zero_of_the_shifts": "The blank only adds HfO₂ to HfO₂, which should shift nothing, yet its vacuum step lies 0.26 ± 0.05 V from that of the stack with no layer, for an unknown cause. So the zero of these shifts is unsure by about that much, and those from the blank were mostly more negative than the measured ones. This layer's mean shift is negative from the blank and positive from the stack with no layer, so the calculation doesn't show which way it moves a threshold.", "threshold_shift_of_all_cells_V": {"mean": -0.01, "standard_error": 0.059, "cells": 127, "mean_from_the_stack_with_no_layer": 0.251}, "r2SCAN": {"vacuum_step_hafnia_less_silica_eV": -1.112, "slab_gap_eV": 4.092, "highest_filled_state_shares": {"Si": 0.0, "O": 0.94, "Hf": 0.05, "Sc": 0.0, "Zr": 0.0}, "lowest_empty_state_shares": {"Si": 0.02, "O": 0.32, "Hf": 0.09, "Sc": 0.51, "Zr": 0.06}, "threshold_shift_V": -0.261, "largest_force_left_eV_per_angstrom": 0.086, "dopants": {"Sc": {"effective_coordination_number": 4.98, "oxygen_bond_angstrom": 2.069, "share_of_its_oxygens_on_Si": 0.38, "share_of_its_oxygens_on_Hf": 0.62}, "Zr": {"effective_coordination_number": 5.8, "oxygen_bond_angstrom": 2.127, "share_of_its_oxygens_on_Si": 0.22, "share_of_its_oxygens_on_Hf": 0.83}}, "Si_O_Si_bridges": 42, "oxygens_on_one_Si": 12, "O_O_bonds": 0}, "structure_from_the_learned_potentials": {"cell_angstrom": [10.5, 10.5, 29.0], "elements": "Si Si Si O Si O Si O O O O Si Si Si Si O O Si O Si Si O O Si O Si O O Si O O Si O Si O Si Si O Si Si Si O O O O O O O O Si O O O O Si O O O O O O O O O O O O O O O O O O Hf Hf O O O O O O O O O Hf O O O O O O O O Hf O O O Hf O Hf O O Hf O Hf Hf Hf O O O Hf O O Hf Hf O O Hf O O Hf Hf O O O Hf Hf O O Hf Hf O Hf O O O O Hf Hf O O Hf O O O Sc Zr O Zr O Zr O O Sc O Sc Sc Zr O O O O O O O O", "tags": "1011110001110111010111011010011010000100011100000101010010010000010101112111121121112221222121112212112211222222221122221121211112112121121212211111111111111111111111", "positions_angstrom": [[3.429, 5.254, 11.221], [4.583, 10.281, 6.249], [5.247, 7.58, 11.136], [0.314, 0.35, 11.944], [0.272, 7.508, 14.329], [8.311, 4.148, 10.203], [7.96, 3.932, 8.635], [3.571, 0.845, 5.491], [2.392, 4.998, 7.753], [1.532, 0.353, 14.376], [5.816, 6.868, 9.802], [7.1, 3.315, 15.235], [2.43, 1.911, 6.008], [3.733, 10.321, 11.078], [5.133, 2.542, 10.702], [2.927, 0.561, 9.876], [4.439, 0.126, 7.852], [0.684, 4.929, 12.854], [9.932, 1.533, 7.507], [8.458, 5.363, 11.284], [9.567, 10.277, 11.024], [4.441, 6.344, 12.009], [4.771, 2.489, 9.03], [1.326, 10.064, 12.955], [6.616, 2.538, 11.275], [3.667, 1.329, 8.654], [3.14, 6.075, 9.851], [2.744, 3.464, 5.58], [8.448, 7.494, 6.806], [5.571, 3.673, 14.689], [2.789, 9.981, 12.318], [3.612, 7.319, 6.536], [4.261, 3.851, 11.151], [7.721, 10.218, 6.068], [0.664, 5.128, 5.887], [2.115, 6.365, 8.585], [6.062, 6.389, 8.275], [8.309, 10.186, 12.049], [2.249, 4.91, 6.128], [8.604, 1.15, 8.361], [9.87, 1.815, 5.904], [4.765, 1.043, 11.471], [10.069, 8.875, 10.385], [8.628, 6.721, 10.358], [9.361, 3.34, 5.566], [0.924, 1.578, 5.439], [7.606, 2.42, 8.176], [9.434, 7.773, 8.084], [8.337, 8.736, 5.765], [9.848, 7.465, 9.593], [4.711, 6.505, 7.414], [4.378, 8.892, 10.665], [7.852, 10.403, 7.68], [8.93, 8.887, 16.398], [9.651, 4.77, 6.31], [9.295, 4.494, 7.882], [0.725, 6.618, 9.398], [6.132, 10.405, 5.722], [3.072, 6.178, 5.48], [7.275, 5.432, 12.397], [4.128, 8.732, 5.95], [7.008, 7.414, 7.5], [8.808, 6.131, 5.975], [6.715, 4.896, 8.264], [2.352, 7.602, 7.546], [0.728, 8.604, 13.22], [8.712, 0.802, 5.324], [2.056, 4.904, 11.976], [2.51, 1.845, 7.635], [9.11, 0.818, 9.86], [6.311, 8.1, 12.191], [0.976, 6.087, 13.972], [8.674, 1.692, 23.602], [0.027, 8.61, 17.773], [8.235, 10.492, 19.595], [2.013, 5.035, 19.517], [4.457, 3.4, 17.843], [8.644, 3.442, 21.648], [7.53, 4.917, 15.389], [7.306, 10.358, 14.453], [0.99, 8.678, 23.676], [1.532, 10.176, 17.691], [4.454, 5.238, 20.073], [1.549, 7.142, 18.055], [4.799, 5.18, 22.132], [8.678, 8.684, 23.612], [8.641, 10.431, 21.656], [9.506, 6.643, 17.744], [5.918, 3.433, 21.836], [3.428, 1.684, 23.614], [8.647, 6.942, 21.647], [1.998, 1.764, 19.369], [0.674, 6.936, 21.847], [0.402, 1.622, 18.084], [7.112, 2.308, 16.541], [9.813, 5.264, 20.005], [3.43, 8.675, 23.602], [7.388, 6.933, 23.229], [2.698, 2.982, 14.33], [10.054, 5.188, 22.134], [6.96, 7.201, 17.778], [2.169, 4.962, 16.66], [7.383, 3.438, 23.228], [3.395, 6.913, 21.654], [3.008, 6.973, 19.589], [2.918, 10.396, 19.619], [10.054, 8.683, 22.145], [3.389, 10.437, 21.658], [3.39, 3.424, 21.649], [3.428, 5.171, 23.608], [10.055, 1.685, 22.141], [0.988, 1.686, 23.671], [0.985, 5.186, 23.666], [7.386, 10.435, 23.236], [5.683, 8.624, 18.366], [6.614, 7.347, 14.806], [0.666, 3.435, 21.85], [2.139, 10.431, 23.246], [6.239, 8.681, 23.66], [0.668, 10.433, 21.862], [8.563, 3.508, 19.566], [0.902, 2.24, 14.811], [6.233, 5.184, 23.658], [9.678, 8.6, 19.671], [8.675, 5.192, 23.599], [8.262, 6.807, 19.461], [3.419, 3.592, 19.58], [4.562, 1.68, 19.921], [10.0, 3.454, 18.056], [2.138, 6.927, 23.239], [5.983, 5.683, 13.987], [6.809, 10.327, 17.712], [4.798, 1.685, 22.138], [7.142, 8.727, 19.799], [6.236, 1.69, 23.661], [9.776, 1.624, 20.024], [4.511, 8.641, 20.026], [4.806, 8.679, 22.136], [8.228, 0.316, 16.187], [5.914, 10.434, 21.852], [0.896, 7.857, 15.784], [2.138, 3.431, 23.237], [5.92, 6.93, 21.838], [7.35, 5.018, 19.388], [0.219, 3.575, 13.565], [8.101, 6.893, 16.151], [2.874, 6.937, 16.261], [4.223, 10.317, 18.023], [3.659, 3.692, 15.823], [4.173, 5.753, 15.114], [3.013, 0.112, 16.212], [1.983, 8.727, 19.958], [9.885, 1.446, 15.965], [0.579, 5.265, 18.178], [3.478, 8.827, 15.643], [7.648, 8.614, 13.5], [7.149, 1.282, 12.74], [5.522, 1.625, 17.988], [7.273, 1.836, 19.291], [7.852, 2.519, 14.049], [4.454, 1.496, 16.116], [1.836, 2.162, 16.628], [4.124, 7.246, 17.87], [9.167, 7.388, 14.253], [9.484, 0.11, 18.038], [9.937, 5.333, 11.936]]}, "structure_after_r2SCAN": {"cell_angstrom": [10.5, 10.5, 29.0], "elements": "Si Si Si O Si O Si O O O O Si Si Si Si O O Si O Si Si O O Si O Si O O Si O O Si O Si O Si Si O Si Si Si O O O O O O O O Si O O O O Si O O O O O O O O O O O O O O O O O O Hf Hf O O O O O O O O O Hf O O O O O O O O Hf O O O Hf O Hf O O Hf O Hf Hf Hf O O O Hf O O Hf Hf O O Hf O O Hf Hf O O O Hf Hf O O Hf Hf O Hf O O O O Hf Hf O O Hf O O O Sc Zr O Zr O Zr O O Sc O Sc Sc Zr O O O O O O O O", "tags": "1011110001110111010111011010011010000100011100000101010010010000010101112111121121112221222121112212112211222222221122221121211112112121121212211111111111111111111111", "positions_angstrom": [[3.471, 5.272, 11.176], [4.583, 10.281, 6.249], [5.249, 7.625, 11.075], [0.415, 0.47, 11.796], [0.265, 7.606, 14.13], [8.35, 4.18, 10.185], [7.96, 3.932, 8.635], [3.571, 0.845, 5.491], [2.392, 4.998, 7.753], [1.544, 0.418, 14.24], [5.828, 6.857, 9.791], [7.121, 3.379, 15.035], [2.43, 1.911, 6.008], [3.772, 10.335, 11.039], [5.162, 2.561, 10.668], [2.922, 0.581, 9.876], [4.439, 0.126, 7.852], [0.727, 5.038, 12.752], [9.932, 1.533, 7.507], [8.49, 5.425, 11.222], [9.645, 10.315, 10.97], [4.462, 6.389, 11.973], [4.771, 2.489, 9.03], [1.362, 10.138, 12.83], [6.664, 2.534, 11.159], [3.667, 1.329, 8.654], [3.176, 6.105, 9.821], [2.744, 3.464, 5.58], [8.448, 7.494, 6.806], [5.599, 3.724, 14.469], [2.849, 9.955, 12.28], [3.612, 7.319, 6.536], [4.339, 3.895, 11.132], [7.721, 10.218, 6.068], [0.664, 5.128, 5.887], [2.115, 6.365, 8.585], [6.062, 6.389, 8.275], [8.429, 10.189, 12.028], [2.249, 4.91, 6.128], [8.604, 1.15, 8.361], [9.87, 1.815, 5.904], [4.795, 1.059, 11.442], [10.153, 8.929, 10.31], [8.626, 6.8, 10.328], [9.361, 3.34, 5.566], [0.924, 1.578, 5.439], [7.606, 2.42, 8.176], [9.434, 7.773, 8.084], [8.337, 8.736, 5.765], [9.877, 7.5, 9.58], [4.711, 6.505, 7.414], [4.38, 8.913, 10.56], [7.852, 10.403, 7.68], [8.912, 8.97, 16.105], [9.651, 4.77, 6.31], [9.295, 4.494, 7.882], [0.736, 6.623, 9.402], [6.132, 10.405, 5.722], [3.072, 6.178, 5.48], [7.286, 5.494, 12.296], [4.128, 8.732, 5.95], [7.008, 7.414, 7.5], [8.808, 6.131, 5.975], [6.715, 4.896, 8.264], [2.352, 7.602, 7.546], [0.637, 8.729, 13.028], [8.712, 0.802, 5.324], [2.087, 4.885, 11.88], [2.51, 1.845, 7.635], [9.102, 0.856, 9.857], [6.317, 8.199, 12.084], [1.107, 6.263, 13.773], [8.683, 1.774, 23.311], [0.032, 8.696, 17.506], [8.225, 10.547, 19.327], [2.026, 5.101, 19.216], [4.464, 3.463, 17.567], [8.653, 3.525, 21.357], [7.553, 4.96, 15.221], [7.214, 10.421, 14.291], [0.999, 8.76, 23.385], [1.543, 10.262, 17.424], [4.462, 5.316, 19.778], [1.561, 7.208, 17.782], [4.808, 5.263, 21.841], [8.687, 8.767, 23.321], [8.65, 10.514, 21.365], [9.528, 6.731, 17.48], [5.928, 3.516, 21.545], [3.438, 1.767, 23.323], [8.656, 7.025, 21.356], [2.024, 1.835, 19.104], [0.683, 7.019, 21.556], [0.414, 1.689, 17.847], [7.117, 2.378, 16.34], [9.826, 5.338, 19.716], [3.439, 8.758, 23.311], [7.397, 7.016, 22.937], [2.715, 3.003, 14.06], [10.063, 5.271, 21.842], [6.983, 7.274, 17.54], [2.134, 5.024, 16.37], [7.392, 3.52, 22.937], [3.404, 6.996, 21.363], [3.016, 7.036, 19.304], [2.931, 10.453, 19.34], [10.063, 8.766, 21.854], [3.398, 10.52, 21.366], [3.399, 3.507, 21.357], [3.437, 5.254, 23.317], [10.064, 1.768, 21.849], [0.997, 1.769, 23.38], [0.994, 5.268, 23.375], [7.395, 10.518, 22.945], [5.692, 8.688, 18.096], [6.606, 7.39, 14.65], [0.676, 3.518, 21.559], [2.148, 10.514, 22.955], [6.248, 8.764, 23.369], [0.677, 10.516, 21.571], [8.571, 3.578, 19.274], [0.911, 2.327, 14.634], [6.242, 5.267, 23.366], [9.676, 8.673, 19.405], [8.684, 5.275, 23.308], [8.275, 6.875, 19.201], [3.43, 3.669, 19.298], [4.583, 1.762, 19.64], [10.007, 3.52, 17.766], [2.147, 7.01, 22.948], [5.943, 5.745, 13.82], [6.82, 10.388, 17.472], [4.807, 1.768, 21.847], [7.13, 8.802, 19.549], [6.245, 1.773, 23.37], [9.801, 1.712, 19.734], [4.509, 8.716, 19.74], [4.815, 8.762, 21.844], [8.227, 0.39, 15.964], [5.923, 10.517, 21.561], [0.878, 7.994, 15.572], [2.147, 3.514, 22.946], [5.929, 7.012, 21.546], [7.368, 5.088, 19.098], [0.182, 3.779, 13.566], [8.119, 6.897, 15.933], [2.856, 7.003, 15.994], [4.24, 10.375, 17.744], [3.646, 3.728, 15.572], [4.15, 5.786, 14.891], [3.035, 0.16, 15.95], [1.982, 8.798, 19.664], [9.901, 1.494, 15.738], [0.583, 5.33, 17.882], [3.472, 8.878, 15.347], [7.654, 8.661, 13.402], [7.183, 1.28, 12.628], [5.527, 1.69, 17.729], [7.288, 1.902, 19.033], [7.9, 2.555, 13.882], [4.463, 1.551, 15.851], [1.868, 2.27, 16.397], [4.131, 7.312, 17.583], [9.181, 7.363, 14.058], [9.495, 0.165, 17.786], [9.99, 5.434, 11.825]]}, "run_times": ["melt and quench of 2 cells with the learned potential PET-MAD, 64 runs (166 atoms): 2,042 to 5,586 s each on 4 vCPUs (AMD EPYC, Intel Xeon).", "r²SCAN relaxation, 128 runs (166 atoms): 121 to 901 s each on 16 vCPUs (AMD EPYC, Intel Xeon).", "HSE06 single point, 4 runs (166 atoms): 577 to 1,641 s each on 16 vCPUs (AMD EPYC, Intel Xeon)."]}